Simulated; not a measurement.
{"formula": "Hf2P", "space_group": "Pnnm", "property": "Bader charges", "method": {"name": "r²SCAN, with Bader's analysis of the density", "program": "our DFT code", "known_error": "In our tests on over 100 crystals, our DFT code's and VASP's mean charges of an element differed by 0.01 e in the median, and by about 0.3 e at most, in perchlorates, where our DFT code's match a calculation with all the electrons."}, "notes": ["Sites are numbered by element in the order of the structure's list, and are given only where an element's atoms differ by 0.05 e or more.", "A Bader charge is not an oxidation state: in a salt it's usually smaller, and in an alloy it also counts how the atoms share the space.", "Our own script averages the atoms' charges, and gives any maximum of the density on a bond between two like atoms of a non-metal or metalloid to those atoms.", "Electrons between the atoms, as in an electride, count as an atom's unless the density has a maximum there.", "The values leave out spin–orbit coupling."], "values": {"mean_charges_e": {"Hf": 0.98, "P": -1.96}, "charges_of_unlike_sites_e": {"Hf1": 0.66, "Hf2": 0.57, "Hf3": 1.24, "Hf4": 1.09, "Hf5": 1.03, "Hf6": 1.29, "P1": -1.93, "P2": -1.92, "P3": -2.03}, "mean_basin_volumes_Å3": {"Hf": 16.7, "P": 21.5}}, "structure": {"cell": {"a": 12.23, "b": 15.022, "c": 3.594}, "sites": [["Hf", "4g", 0.0253, 0.1064, 0], ["Hf", "4g", 0.089, 0.5763, 0], ["Hf", "4g", 0.3134, 0.7094, 0], ["Hf", "4g", 0.3404, 0.4781, 0], ["Hf", "4g", 0.3842, 0.9156, 0], ["Hf", "4g", 0.4018, 0.2461, 0], ["P", "4g", 0.0559, 0.2883, 0], ["P", "4g", 0.1883, 0.8503, 0], ["P", "4g", 0.2546, 0.0914, 0]], "relaxed_in": "r²SCAN", "starting_structure": "a calculated one from the Materials Project"}, "ground_state": {"method": "r²SCAN", "program": "our DFT code", "energy_above_hull_meV_per_atom": 0, "magnetic_order": "none"}, "run_times": {"this_property": ["Our DFT code, r²SCAN single point with Bader charges (36 atoms, 144 k-points): 2.1 min on 16 vCPUs (AMD EPYC)."]}}